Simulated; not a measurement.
{"formula": "RuP3", "space_group": "P-1", "property": "electric field gradients and quadrupole couplings", "method": {"name": "r²SCAN", "program": "dft", "known_error": "In our tests on 74 crystals, 83 quadrupole couplings of various elements lay typically 10% from the measured ones, and within 25% four times in five, though small ones can be far off."}, "notes": ["The gradients are for atoms at rest. Vzz is the tensor's principal value of largest size. A coupling is the size of eQVzz/h, for the isotope's tabulated quadrupole moment Q (Stone, IAEA, INDC(NDS)-0833, 2021). A site's number counts its element's sites in the structure's order.", "The remaining notes are on the crystal's structure and ground state.", "The gap in r²SCAN is typically 20 to 30% too narrow, by our tests."], "values": {"sites": {"Ru1": {"Vzz_1e21_V_per_m2": -5.9, "asymmetry": 0.44, "Vzz_axis": "towards a neighbouring P", "isotope": "101Ru", "quadrupole_coupling_size_MHz": 65.6, "highest_NQR_line_MHz": 19.0}, "Ru2": {"Vzz_1e21_V_per_m2": 8.47, "asymmetry": 0.69, "Vzz_axis": "at 83° to its shortest bond (to P)", "isotope": "101Ru", "quadrupole_coupling_size_MHz": 94.2, "highest_NQR_line_MHz": 26.2}, "P1": {"Vzz_1e21_V_per_m2": -4.09, "asymmetry": 0.69}, "P2": {"Vzz_1e21_V_per_m2": -7.69, "asymmetry": 0.47}, "P3": {"Vzz_1e21_V_per_m2": -5.37, "asymmetry": 0.25}, "P4": {"Vzz_1e21_V_per_m2": -6.08, "asymmetry": 0.55}, "P5": {"Vzz_1e21_V_per_m2": -7.54, "asymmetry": 0.3}, "P6": {"Vzz_1e21_V_per_m2": -7.21, "asymmetry": 0.73}}}, "structure": {"cell": {"a": 5.895, "b": 5.953, "c": 8.117, "alpha": 68.66, "beta": 70.26, "gamma": 72.78}, "sites": [["Ru", "2i", 0.2232, 0.3664, 0.0437], ["Ru", "2i", 0.2725, 0.0698, 0.6278], ["P", "2i", 0.1604, 0.7815, 0.3424], ["P", "2i", 0.1774, 0.6619, 0.7658], ["P", "2i", 0.1825, 0.0519, 0.9409], ["P", "2i", 0.3068, 0.4714, 0.5521], ["P", "2i", 0.3298, 0.0814, 0.3195], ["P", "2i", 0.3476, 0.6832, 0.0855]], "relaxed_in": "r²SCAN", "starting_structure": "a calculated one from the Materials Project"}, "ground_state": {"method": "r²SCAN", "program": "dft", "energy_above_hull_meV_per_atom": 0, "magnetic_order": "none"}, "notes_on_the_results": {"notes": ["By Löwdin's projections, Ru1's d orbitals hold 7.43 electrons, and dxy + dx²−y² − (dxz + dyz)/2 − dz² is −0.19, with z along the axis of Vzz; Ru2's d orbitals hold 7.44 electrons, and dxy + dx²−y² − (dxz + dyz)/2 − dz² is +0.12, with z along the axis of Vzz. These counts move charge from anions to cations, so they compare only between sites with like neighbours, and to about 0.03 electron. A positive imbalance makes Vzz more positive, but uneven p orbitals, which aren't counted, often outweigh it."]}, "run_times": {"this_property": ["r²SCAN single point with electric field gradients (16 atoms, 196 k-points): 8 s on 16 vCPUs (AMD EPYC).", "r²SCAN single point (16 atoms, 196 k-points): 11 s on 16 vCPUs (AMD EPYC).", "Together these used 5.1 vCPU-minutes."]}}